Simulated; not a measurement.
{"formula": "YRu2Ga2C", "space_group": "P4/mmm", "property": "electric field gradients and quadrupole couplings", "method": {"name": "r²SCAN", "program": "dft", "known_error": "In our tests on 74 crystals, 83 quadrupole couplings of various elements lay typically 10% from the measured ones, and within 25% four times in five, though small ones can be far off."}, "notes": ["The gradients are for atoms at rest. Vzz is the tensor's principal value of largest size. A coupling is the size of eQVzz/h, for the isotope's tabulated quadrupole moment Q (Stone, IAEA, INDC(NDS)-0833, 2021)."], "caution": "Some of these results are doubtful; see the notes after them.", "structure": {"cell": {"a": 4.075, "c": 5.503}, "sites": [["Y", "1a", 0, 0, 0], ["Ru", "2e", 0, 0.5, 0.5], ["Ga", "2h", 0.5, 0.5, 0.2192], ["C", "1b", 0, 0, 0.5]], "relaxed_in": "r²SCAN", "starting_structure": "a calculated one from the Alexandria database"}, "values": {"sites": {"Y": {"Vzz_1e21_V_per_m2": -1.79, "asymmetry": 0.0}, "Ru": {"Vzz_1e21_V_per_m2": 2.91, "asymmetry": 0.87, "isotope": "101Ru", "quadrupole_coupling_size_MHz": 32.3, "highest_NQR_line_MHz": 8.75}, "Ga": {"Vzz_1e21_V_per_m2": -2.29, "asymmetry": 0.0, "Vzz_axis": "along c (towards a neighbouring Ga)", "isotope": "69Ga", "quadrupole_coupling_size_MHz": 9.46, "highest_NQR_line_MHz": 4.73}, "C": {"Vzz_1e21_V_per_m2": 2.92, "asymmetry": 0.0}}}, "ground_state": {"method": "r²SCAN", "program": "dft", "energy_above_hull_meV_per_atom": 36, "magnetic_order": "none"}, "notes_on_the_results": {"notes": ["By Löwdin's projections, Ga's p orbital along the axis of Vzz holds 0.77 electrons, and the two across it 0.77 each on average. These counts move charge from anions to cations, so they compare only between sites with like neighbours, and to about 0.03 electron. In our tests an imbalance of under 0.2 electron followed the gradient poorly.", "At Y, Ru and C, a coarser mesh of k-points may change the gradient by up to a quarter, or by 0.04 × 10²¹ V/m² where it is small.", "Where the asymmetry is near 1, Vzz's sign and axis say little."]}, "run_times": {"this_property": ["r²SCAN single point with electric field gradients (6 atoms, 4,312 k-points): 11 s on 16 vCPUs (AMD EPYC).", "r²SCAN single point with electric field gradients (6 atoms, 1,936 k-points): 15 s on 4 vCPUs (AMD EPYC).", "r²SCAN single point (6 atoms, 972 k-points): 14 s on 4 vCPUs (AMD EPYC).", "Together these used 4.9 vCPU-minutes."]}}